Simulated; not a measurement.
{"formula": "KPbCo2Br8", "space_group": "R-3", "property": "magnetic ground state among collinear orders", "method": {"name": "r²SCAN+U+rVV10 (U = 2.3 eV on Co)", "program": "dft", "known_error": "On oxides and halides with a U in our tests, it told rightly whether a magnet has a net moment or is an antiferromagnet in 158 of 184, missed measured ordered moments by 0.3 μB on average, and gave an order to 10 of 11 that really have none. Its competing phases and elements may have used any of our builds. Put on one zero, their energies agreed within 0.13 meV per atom in nine of ten, but about one magnetic run in fifty ended in another state."}, "notes": ["The moments are spins alone, and a site's is that within a sphere whose radius is about 0.4 of its atom's shortest bond.", "A label such as Br1 counts that element's sites, in the structure's order.", "The values with spin–orbit coupling rest on a further run, with no atom moved and the spins started along c. All the others leave it out."], "caution": "Some of these results are doubtful; see the notes after them.", "values": {"magnetic_order": "antiferromagnetic", "kind_of_order_is_decided_in_this_method": false, "net_moment_μB_per_formula_unit": 0.0, "site_moments_μB": {"Pb": [0.07, -0.07], "Co": [2.58, -2.58], "Br1": [0.08, -0.08], "Br2": [0.08, -0.08, 0.0]}, "with_spin_orbit": {"sizes_of_spin_moments_μB": {"Co": 2.57}}, "without_it_on_the_same_k_points": {"sizes_of_spin_moments_μB": {"Co": 2.58}}, "list_of_orders": [{"order": "spins opposed in 1/3 of the Co–Co pairs at 6.04 Å and 2/3 at 6.24 Å", "energy_meV_per_magnetic_atom": -0.6}, {"order": "parallel spins", "energy_meV_per_magnetic_atom": 0}, {"order": "spins opposed in all of the Co–Co pairs at 6.04 Å and none at 6.24 Å", "energy_meV_per_magnetic_atom": 0.2}, {"order": "the ground state's order (spins opposed in 2/3 of the Co–Co pairs at 6.04 Å and 2/3 at 6.24 Å)", "energy_meV_per_magnetic_atom": 0.3}]}, "structure": {"cell": {"a": 6.757, "c": 28.452}, "sites": [["K", "3a", 0, 0, 0], ["Pb", "3b", 0, 0, 0.5], ["Co", "6c", 0, 0, 0.2523], ["Br", "6c", 0, 0, 0.3348], ["Br", "18f", 0.0199, 0.3654, 0.559]], "relaxed_in": "r²SCAN+U+rVV10 (U = 2.3 eV on Co)", "starting_structure": "a calculated one from the Alexandria database"}, "ground_state": {"method": "r²SCAN+U+rVV10", "program": "dft", "energy_above_hull_meV_per_atom": 110}, "notes_on_the_results": {"notes": ["By their coarse meshes of k-points, the list's energies can be several meV off.", "The magnetic order is undecided, since the lowest states are too close to rank with confidence. One of them has a net moment of 6.0 μB per formula unit, and the values are for another. Spins are opposed in 2/3 of the Co–Co pairs at 6.04 Å and in 2/3 at 6.24 Å. The spins form alternating (110) layers, 3.4 Å apart. With its spins parallel, the net moment is 5.96 μB per formula unit, which counts the spin outside the spheres too.", "This is the lowest state found from 11 collinear starts. The list's distances and energies, per Co, are from rougher runs with fewer k-points, on the structure relaxed from parallel spins. With the two compared states relaxed and with the full k-points, this state lies 1.2 meV per Co below parallel spins. The order that is lowest in the list ends 0.1 meV per Co above this one. The list leaves out further states, from +4.1 up.", "In its magnetic order, a distortion strains the crystal by up to 0.3% and shifts atoms by up to 0.02 Å, which is averaged out in the structure that is given.", "The electrons with a U may settle in several states, and this is the lowest that a search found in this cell.", "The ground state's Fermi level lies about 0.1 eV below a gap of about 2.6 eV, with 2 holes between them for every 24 atoms.", "The crystal comes out as a metal with its U, which suits insulators: a U favours moments, and an order of charges or orbitals that would open a gap can be missed."]}}